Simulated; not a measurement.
{"formula": "Cu2HfTe2S", "space_group": "C2/m", "property": "self-trapping of a carrier as a small polaron", "of": {"carrier": "electron"}, "method": {"name": "r²SCAN supercell at one k-point, searched from several distortions in PBEsol, with the carrier's self-interaction avoided by taking its energy from an orbital of the distorted, neutral cell and its forces from a run with a twentieth of it", "program": "VASP 6.6.1, with our DFT code for the permittivities", "known_error": "In 34 cases in oxides and halides, of which only three were free holes, it agreed with measurement on whether a carrier traps itself."}, "notes": ["A starting distortion around a single atom was calculated for Hf and Cu, and for no other element.", "Only a few of the crystal's bonds and sites were distorted, so a trap elsewhere isn't ruled out.", "The values leave out spin–orbit coupling.", "The remaining notes are on the crystal's structure and ground state.", "r²SCAN puts Cu's and Ag's filled d levels too high, so such a compound's gap is typically 0.6 to 1.1 eV too narrow, and can close."], "values": {"trapping_energy_eV": 0.0}, "structure": {"cell": {"a": 20.422, "b": 3.977, "c": 7.238, "beta": 103.85}, "sites": [["Cu", "4i", 0.0536, 0, 0.1445], ["Cu", "4i", 0.2872, 0, 0.5806], ["Hf", "4i", 0.3565, 0, 0.9692], ["Te", "4i", 0.0689, 0, 0.7899], ["Te", "4i", 0.2511, 0, 0.2164], ["S", "4i", 0.403, 0, 0.6972]], "relaxed_in": "r²SCAN", "starting_structure": "a calculated one from the Open Quantum Materials Database"}, "ground_state": {"method": "r²SCAN", "program": "our DFT code", "energy_above_hull_meV_per_atom": 53, "magnetic_order": "none"}, "notes_on_the_results": {"notes": ["The supercell has 48 atoms, and its images lie 10.8 Å apart. In that cell, at one mean-value k-point, away from Γ, VASP relaxed four starting distortions with PBEsol, in which none bound the electron, and then the likeliest of them with r²SCAN. In r²SCAN, at that k-point, the undistorted cell's lowest empty orbital is 68% on Hf, 16% on Te and 14% on Cu, counting only what lies within spheres about the atoms, which would miss much of it if it is s-like.", "No self-trapped electron was found. From the likeliest starting structure it spread too far to count as localised in both functionals, even when the forces that it exerts on the atoms were artificially increased. So the trapping energy is given as 0. A large polaron, wider than the cell, isn't ruled out."]}, "run_times": {"this_property": ["Our DFT code, r²SCAN single point, 2 runs (12 atoms): 11 s (36 k-points) and 32 s (150 k-points) on 4 vCPUs (Intel Xeon).", "Our DFT code, r²SCAN single point with band energies, 2 runs (12 atoms, 96 k-points): 9 s (bands at 31 k-points) and 17 s (bands at 138 k-points) on 16 vCPUs (Intel Xeon).", "Our DFT code, r²SCAN single point with band energies, 3 runs (12 atoms, 96 k-points): from 24 s (bands at 13 k-points) to 30 s (bands at 26 k-points) on 4 vCPUs (Intel Xeon), summing to 78 s.", "Our DFT code, r²SCAN DFPT permittivity and Born charges with their ground state (12 atoms, 36 k-points): 6.4 min on 16 vCPUs (Intel Xeon).", "Our DFT code, r²SCAN DFPT Γ-point phonons with their ground state (12 atoms, 36 k-points): 25 min on 16 vCPUs (Intel Xeon)."]}}